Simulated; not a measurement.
{"reaction": "SiCl4(py) → SiCl4 + pyridine", "what": "Loss of py from tetrachloro(pyridine)silicon as a neutral molecule, in the gas", "ligands": {"py": "pyridine"}, "about": "Each species is calculated as one uncharged molecule in vacuum, in its lowest form found, whatever its form in a real solid, liquid or vapour. Molecules are chosen to fill series, and some have never been made.", "series": ["Loss of py from MCl4(py) as a neutral molecule, in the gas", "Loss of L from SiCl4L as a neutral molecule, in the gas"], "method": {"program": "The DFT code, in Gaussian basis sets, with all electrons and scalar relativity (X2C).", "structures": "Shapes, conformers and spins were searched with the learned potential OrbMol-v2. The lowest few of each spin were then relaxed in PBE0-D3(BJ), which also gave the harmonic vibrations. That used x2c-TZVPPall on C and H, and the energies' basis on other atoms.", "energies": "Single points on those structures, each with a search for lower electronic states, in x2c-TZVPPall (quadruple zeta from K on) with added diffuse functions, and with no counterpoise correction. Open shells are unrestricted, and so is a singlet where that lowers it. Each species has the spin that is lowest in ωB97M-V, which is the main method. ωB97M(2) is a double hybrid.", "CCSD(T)": "On restricted Hartree–Fock orbitals, in x2c-TZVPPall, plus MP2's change on going to x2c-QZVPPall with added diffuse functions. Hf to Hg instead have cc-pwCVTZ-PP and cc-pwCVQZ-PP, with core potentials. The valence is correlated, with any shells just under it, and the rest is frozen. It isn't extrapolated to a complete basis.", "thermal_terms": "An ideal gas at 1 bar, of rigid rotors with PBE0-D3(BJ)'s unscaled harmonic vibrations. The entropy of modes under about 100 cm⁻¹ is damped by Grimme's formula. Only one conformer counts, so entropies and free energies of floppy molecules are rough. All the methods share these terms, and the spin–orbit shift.", "charges_and_bond_orders": "Intrinsic charges and spin populations come from the DFT code's own form of intrinsic atomic orbitals, and bond orders are Wiberg–Mayer indices in similar orbitals.", "spin_orbit_coupling": "Only degenerate radicals' first-order lowering is counted, from their PBE0 orbitals, or for a free atom from the DFT code's built-in PBE atom."}, "check_against_measurements": "This reaction counts as unchecked, as the check had too few cases like it. On 25 measured binding enthalpies of neutral ligands (mostly CO on transition metals, and amines and ethers on group 13), ωB97M-V is off by a mean of 13 kJ/mol (12%), and misses the marks that were set beforehand.", "check_of_the_search": "Of 139 random reactions that were searched again, with 2.5 times the effort and other random starts, 0 of 263 species and 2 of 32 saddles came out over 4 kJ/mol lower. The largest fall in a barrier was 41 kJ/mol (13%). The reaction enthalpies moved by a mean of 0.1 kJ/mol (0.04%). That leaves out 1 whose repeat hadn't ended.", "products_less_reactants": {"enthalpy_at_298_K_kJ_per_mol": {"ωB97M-V": 13.1, "PBE0-D3(BJ)": 12.3, "r²SCAN-D4": 11.0, "ωB97M(2)": 12.6, "CCSD(T)": 12.0}, "agreement": "The 5 values agree on its sign. They span 2 kJ/mol, or 16% of ωB97M-V's.", "its_parts_kJ_per_mol": {"ωB97M-V electronic energy": 18.2, "spin–orbit shift": 0.0, "PBE0-D3(BJ) zero-point energy": -1.8, "heating to 298 K": -3.4}, "PBE0-D3(BJ)_entropy_at_298_K_J_per_mol_K": 119, "ωB97M-V_Gibbs_energy_at_1_bar_kJ_per_mol": {"298 K": -22, "500 K": -51, "700 K": -80}, "D3(BJ)_dispersion's_part_of_PBE0's_value_kJ_per_mol": 13.7}, "the_broken_bond_in_PBE0-D3(BJ)": {"ligand": "py", "binds": "not bonded to the centre", "distances_Å": {"Si–N": 3.351}, "bond_order": 0.0, "ligand's_intrinsic_charge_e": 0.01, "ligand's_Bader_charge_e": 0.01, "electronic_energy_to_part_the_unrelaxed_fragments_kJ_per_mol": 20, "their_relaxation_afterwards_kJ_per_mol": {"the rest": -2, "the ligand": 0}}, "ceilings_on_the_rate": {"method": "A rough ceiling, as no path was searched: the equilibrium constant, times the rate at which the two products would rejoin if every collision of hard spheres 5 Å across did so, and at most kT/h. A barrier to rejoining, a change of spin or the need to line up makes the real rate lower, perhaps by powers of ten. It's the forward rate alone, in the high-pressure limit, so a small molecule at a reactor's pressure can be far slower, and a surface far faster. The rates aren't checked against measurements, and an error of 10 kJ/mol changes one 8-fold at 300 °C. The methods share their entropies, whose error can be tenfold too, and isn't in the spread.", "200 °C": "In every method it's at the cap that kT/h sets, 10^13.0 per s, so the energies don't limit it.", "300 °C": "In every method it's at the cap that kT/h sets, 10^13.1 per s, so the energies don't limit it.", "400 °C": "In every method it's at the cap that kT/h sets, 10^13.1 per s, so the energies don't limit it."}, "species": [{"species": "SiCl4(py)", "name": "tetrachloro(pyridine)silicon", "formula": "C5H5Cl4NSi", "spin": "singlet", "starts_relaxed": {"by the learned potential": 40, "by DFT, until clearly higher": 6}, "in_PBE0-D3(BJ)": {"bonds_to_the_centre": [{"ligand": "Cl", "count": 2, "distances_Å": {"Si–Cl": 2.033}, "bond_order": 0.89, "relaxed_force_constant_N_per_m": 287, "ligand's_intrinsic_charge_e": -0.3}, {"ligand": "Cl", "count": 2, "distances_Å": {"Si–Cl": 2.021}, "bond_order": 0.91, "relaxed_force_constant_N_per_m": 304, "ligand's_intrinsic_charge_e": -0.28}, {"ligand": "py", "count": 1, "binds": "not bonded to the centre", "distances_Å": {"Si–N": 3.351}, "bond_order": 0.0, "ligand's_intrinsic_charge_e": 0.01}], "angles_degrees": {"Cl–Si–Cl": [107, 108, 111]}, "centre's_charge_e": {"intrinsic": 1.13, "Bader": 2.96}, "dipole_moment_D": 3.28, "highest_filled_level_eV": -7.62, "orbital_gap_eV": 6.59, "zero_point_energy_kJ_per_mol": 255.2, "entropy_at_298_K_J_per_mol_K": 495, "strongest_harmonic_infrared_bands_[cm⁻¹,km/mol]": [[592, 230], [622, 303], [721, 62], [1484, 28], [1654, 32]], "atoms_Å": "Si 0.000 0.000 0.000; Cl 1.641 1.081 -0.521; Cl -1.466 0.443 -1.319; Cl -0.507 0.544 1.881; Cl 0.508 -1.955 -0.094; C -3.039 -2.813 0.072; C -4.240 -3.496 0.181; C -5.150 -3.081 1.139; C -4.820 -2.004 1.945; C -3.592 -1.389 1.755; N -2.713 -1.779 0.839; H -2.301 -3.108 -0.668; H -4.453 -4.332 -0.473; H -6.100 -3.587 1.255; H -5.498 -1.643 2.707; H -3.299 -0.541 2.366"}}, {"species": "SiCl4", "name": "silicon tetrachloride", "formula": "Cl4Si", "spin": "singlet", "starts_relaxed": {"by the learned potential": 16, "by DFT, until clearly higher": 3}, "in_PBE0-D3(BJ)": {"bonds_to_the_centre": [{"ligand": "Cl", "count": 4, "distances_Å": {"Si–Cl": 2.022}, "bond_order": 0.91, "relaxed_force_constant_N_per_m": 307, "ligand's_intrinsic_charge_e": -0.28}], "angles_degrees": {"Cl–Si–Cl": [109, 110]}, "centre's_charge_e": {"intrinsic": 1.13, "Bader": 2.96}, "dipole_moment_D": 0.0, "highest_filled_level_eV": -9.56, "orbital_gap_eV": 8.68, "zero_point_energy_kJ_per_mol": 19.2, "entropy_at_298_K_J_per_mol_K": 332, "strongest_harmonic_infrared_bands_[cm⁻¹,km/mol]": [[216, 16], [619, 517]], "atoms_Å": "Si 0.000 0.000 0.000; Cl 1.470 -1.113 -0.829; Cl 0.622 1.916 0.169; Cl -0.445 -0.730 1.832; Cl -1.647 -0.074 -1.170"}}, {"species": "pyridine", "name": "pyridine", "formula": "C5H5N", "smiles": "c1ccncc1", "spin": "singlet"}], "notes_on_the_results": {"remarks": ["In the lowest form found, py is only loosely held, over 1.3 times the sum of the covalent radii from the centre."]}, "run_times": ["search over shapes, conformers and spins, with the learned potential OrbMol-v2, 3 runs (5 to 16 atoms): 12 to 92 s each on 4 vCPUs (AMD EPYC, Intel Xeon).", "PBE0-D3(BJ) relaxations and vibrations, in the DFT code (16 atoms): 555 s on 8 vCPUs (AMD EPYC).", "single points in four functionals, with PBE0's charges and bond orders, in the DFT code (16 atoms): 109 s on 8 vCPUs (AMD EPYC).", "PBE0-D3(BJ) relaxations and vibrations, in the DFT code, 2 runs (5 to 11 atoms): 23 to 87 s each on 4 vCPUs (AMD EPYC).", "single points in four functionals, with PBE0's charges and bond orders, in the DFT code, 2 runs (5 to 11 atoms): 20 to 44 s each on 4 vCPUs (AMD EPYC).", "CCSD(T) in a triple-zeta basis, and MP2 in a quadruple-zeta one, in the DFT code (16 atoms): 338 s on 32 vCPUs (AMD EPYC).", "CCSD(T) in a triple-zeta basis, and MP2 in a quadruple-zeta one, in the DFT code (5 atoms): 15 s on 8 vCPUs (AMD EPYC).", "CCSD(T) in a triple-zeta basis, and MP2 in a quadruple-zeta one, in the DFT code (11 atoms): 17 s on 16 vCPUs (AMD EPYC).", "PBE0-D3(BJ) single points of the two unrelaxed fragments, in the DFT code (5 atoms): 10 s on 4 vCPUs (AMD EPYC)."]}